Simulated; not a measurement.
{"formula": "Ba2Pd4SbAs3", "space_group": "P-4m2", "property": "orbital make-up of the electronic states", "method": {"name": "r²SCAN, with Löwdin's projections of the states", "program": "our DFT code", "known_error": "In our tests on 61 crystals, our DFT code and VASP agreed within 0.05 eV on a centre and 1 point on a share nine times in ten, but another choice of orbitals often changes a share by 10 to 60% of itself, and typically moves a centre by 0.1 eV, or by 0.3 for an early metal's d and 0.7 for a metal's p."}, "notes": ["Our DFT code projects the states on free atoms' orbitals, made orthogonal by Löwdin's method, and our own script averages over energy, so counts and shares are approximate.", "A shell's centre is the mean energy of the middle 80% of its filled states, over all its element's atoms, and its marks are the means around their 10% and 90% points. Its count includes its share of the bonds, so a formally empty shell has one too.", "Energies are from the Fermi level, and states are counted down to −12 eV, or −17 for Ba 5p, Sb 5s, Sb 5p, As 4s and As 4p. A shell may have gaps between its marks, so its centre is a mean and needn't be a level. Weight in a distant band can pull a mark far out, and the centre too.", "Densities of states are of both spins, and are converged to about 5%, except beside narrow peaks and in dips. Those at the Fermi level are averaged over about 0.1 eV, so beside a steep edge they take in its tail.", "The rest of the states lies in shells that aren't named, such as most elements' outer s, or in no orbital, as between the atoms. Most metals' empty p shells aren't projected on, so their neighbours' counts and shares take in part of that weight.", "The empty d shell of Ba is projected on for the shares, and not for the counts.", "The d shell of Ba is wide enough to take in part of the neighbours' states, so its weight at the Fermi level can be too high.", "These states are calculated without spin–orbit coupling, which would split Ba 5p and Sb 5p."], "structure": {"cell": {"a": 4.585, "c": 10.451}, "sites": [["Ba", "2g", 0, 0.5, 0.2411], ["Pd", "1a", 0, 0, 0], ["Pd", "1b", 0.5, 0.5, 0], ["Pd", "2g", 0, 0.5, 0.6294], ["Sb", "1c", 0.5, 0.5, 0.5], ["As", "1d", 0, 0, 0.5], ["As", "2g", 0, 0.5, 0.8793]], "relaxed_in": "r²SCAN", "starting_structure": "a calculated one from the Alexandria database"}, "values": {"filled_shells": {"Ba 5p": {"electrons_per_atom": 6.0, "centre_eV": -13.3, "lower_mark_eV": -13.6, "upper_mark_eV": -11.9}, "Pd 4d": {"electrons_per_atom": 9.3, "centre_eV": -3.13, "lower_mark_eV": -4.7, "upper_mark_eV": -1.5}, "Sb 5s": {"electrons_per_atom": 1.7, "centre_eV": -9.44, "lower_mark_eV": -11.5, "upper_mark_eV": -3.1}, "Sb 5p": {"electrons_per_atom": 3.5, "centre_eV": -3.33, "lower_mark_eV": -6.7, "upper_mark_eV": -0.6}, "As 4s": {"electrons_per_atom": 1.7, "centre_eV": -11.02, "lower_mark_eV": -12.3, "upper_mark_eV": -5.5}, "As 4p": {"electrons_per_atom": 3.9, "centre_eV": -3.21, "lower_mark_eV": -5.3, "upper_mark_eV": -0.5}}, "states_at_the_fermi_level_per_eV_per_atom": 0.54, "mean_states_per_eV_per_atom_in_ranges_from_the_fermi_level": {"−1.5 to 0 eV": 0.6, "−0.3 to 0 eV": 0.6, "0 to 0.3 eV": 0.49, "0 to 1.5 eV": 0.36}, "shares_at_the_fermi_level_percent": {"As 4p": 37, "Pd 4d": 31, "Ba 5d": 16, "Sb 5p": 8, "As 4s": 2, "Sb 5s": 1, "the rest": 6}, "states_at_the_fermi_level_per_eV_per_atom_of_its_element": {"Ba 5d": 0.42, "Pd 4d": 0.41, "Sb 5s": 0.061, "Sb 5p": 0.43, "As 4s": 0.041, "As 4p": 0.65}}, "ground_state": {"method": "r²SCAN", "program": "our DFT code", "energy_above_hull_meV_per_atom": 40, "magnetic_order": "none"}, "notes_on_the_results": {"notes": ["Within 1.5 eV of the Fermi level the density of states, per eV and atom and averaged over about 0.1 eV, is highest (0.76) at −1.00 eV. Within 1.5 eV of the Fermi level it is lowest (0.16) at the upper end of that range."]}, "run_times": {"this_property": ["Our DFT code, r²SCAN single point with density of states, 2 runs (10 atoms, 256 k-points, 1,372-point k-mesh for the density of states): 27 to 29 s each on 16 vCPUs (AMD EPYC).", "Of these, the runs added for the analysis of the shells (methods run: r²SCAN) used 7.2 vCPU-minutes.", "Of these, the runs added for the analysis of the Fermi level (methods run: r²SCAN) used 7.7 vCPU-minutes.", "A calculation may also rest on runs that weren't added for it."]}}